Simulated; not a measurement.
{"step": "Si2Cl6* → SiCl2SiCl3* + Cl*", "covered_by": "Br*, 8 in the cell, or 5.9 a nm²", "face": "Mo₃Si(110)", "about": "Part of a network of reactions for the thermal atomic layer deposition of Mo3Si on itself. The slab was cut from the crystal at rev-vdW-DF2's lattice (a = 4.891 Å), and is 6.7 Å thick, with its lowest 44% of atoms held and Si outermost. In rev-vdW-DF2 it had the lowest surface energy of 15 endings of 5 low-index faces that aren't polar, each in its smallest cell, at chemical potentials midway between those of the film's equilibria with its two neighbouring solids. In rev-vdW-DF2's tests of this slab with Cl, CO and an adatom, a finer k-mesh than the energies' moved an energy of adsorption by up to 0.008 eV (0.5%), a wider cell (where the site was the same) by 0.005 eV (0.3%), and more held layers by 0.05 eV (3.1%), where the percentages are of those energies' mean size.", "method": "Plane-wave PAW DFT in our DFT code. rev-vdW-DF2 made the structures and vibrations, from starts that learned potentials proposed, and r²SCAN+rVV10, optB88-vdW and RPBE are single points on those structures. optB88-vdW is close kin to rev-vdW-DF2, so their agreement shows little. RPBE has no dispersion, so it binds large fragments too weakly, to the slab and to each other. A star marks what is adsorbed. Energies are electronic, with no zero-point energy unless they say so. PET-MAD ran with D3 dispersion. The slab is Mo48Si24, with its lowest 32 atoms held, in a cell of 1.35 nm² by 27.5 Å, with a dipole correction. Its k-mesh is 2×2 shifted for structures and 3×3 shifted for energies, which are extrapolated from a Gaussian smearing of 0.2 eV. Each energy had a search for lower electronic states. rev-vdW-DF2's also tested for a magnet, and the other methods have spin only where it found one. In a bond or a structure the slab's atoms are marked (s) and the layer's (l), and z is from the slab's highest atom under the layer alone. Atoms count as bonded within 1.22 times the sum of their covalent radii plus 0.1 Å, and hollows of different stacking aren't told apart. Wavenumbers are with the slab held still, so by the reduced mass the stretch of a bond to one of its atoms is too low, by up to about half where that atom is much the lighter. The layer is held still too, so the stretch of a heavy atom's bond to one of its light atoms can be several times too low. The layer's copies are spectators, and whatever the equation names is added to them. Every structure has that same count, which stay whole on the slab but are arranged anew, and its energy is taken against the layer alone, as its own search arranged it, which needn't be the lowest way. What is added can squeeze the spectators into the rest of a small cell, which can cost more than on a wide face at this coverage. Only a metal atom that is added, bare or in a complex, may bond to spectators, and not if one of its ligands is their like. Any other bond to one counts as another species, and so as another step. Whether such a layer would form, or last at a process's temperature, isn't tested here. Each reactant and product is at its lowest found, in a cell of its own with the whole layer. But Si2Cl6* was sought by landing the free molecule, so a lower form may lie behind a barrier. A path may pass through such a form, and the values still count from the given one.", "the_layer_alone_in_rev-vdW-DF2": {"copies_by_their_bonds": {"Br to 1 Mo and 1 Si": 8}}, "search": "The learned potential PET-MAD began 36 scans and 80 guesses with the bonds half made, tried tops in 224 further arrangements of the spectators, and refined the lowest. DFT tried 1 of its lowest paths, and a lower one may exist. Moves between sites, of the spectators too, are taken to be faster than the step.", "known_errors": ["Against 15 barriers of small molecules on Ru, Rh, Ir and NiAl, derived from measurements (three are those of functionals that match molecular beams, one of them RPBE), the mean absolute error was 0.41 eV (46% of the mean size) in rev-vdW-DF2, 0.50 (55%) in r²SCAN+rVV10, 0.35 (39%) in optB88-vdW and 0.16 (18%) in RPBE. On average rev-vdW-DF2 put the 7 from the gas 0.56 eV (77%) too low, the 5 splittings on the surface 0.29 eV (31%) too low and the 3 recombinations 0.28 eV (22%) too high. In rev-vdW-DF2, 29 differences between them of over 0.2 eV (0.87 on average) were 58% off, and 86% had the right sign. So rev-vdW-DF2 missed our pass mark (0.2 eV and 25%, with differences under 50% off and 85% right in sign). RPBE met it. Trends between faces are barely tested. No measured case had a halogen, a precursor or a large ligand, or was on Mo or a silicide.", "That check is of clean faces. Among spectators only two values were checked, water's binding among O on Ru and CO's barrier to burning among O on Rh (with 0.44 of a layer, against the measured 0.5), and the mean absolute error was 0.18 eV (20% of the mean size) in rev-vdW-DF2, 0.33 (37%) in r²SCAN+rVV10, 0.18 (21%) in optB88-vdW and 0.27 (30%) in RPBE. These are too few for a pass.", "A lower arrangement may exist. A fragment that is no step's reactant has seldom had such a start.", "Of 161 random states and tops on covered faces, a search twice as long from another seed found one lower by over 0.1 eV for 29 (18%), by 1.12 eV at most, and only a higher one for 25. It found one for 1 of the 2 that had none.", "In 14 random cases with no spin in the narrower cells, VASP's r²SCAN+rVV10 gave the saddles' heights over their two ends within 0.008 eV of this program's on average (1.0% of their mean size), and 0.04 eV at worst."], "outcome": "The top is a saddle that was converged on DFT's forces, with a negative curvature along its mode. DFT relaxations from its two sides gave the structures before and after it. Those could stop at 0.05 eV/Å, so either may be a shelf and no true minimum. It's the highest point of a path of several stages, not all of which DFT followed. The reactants are still whole on both sides of this saddle, so it only changes how they're bound. A further search went on from there towards the products, and its top lies 0.20 eV lower in rev-vdW-DF2.", "top_above_the_reactants_eV": {"covered": {"r²SCAN+rVV10": 1.36, "optB88-vdW": 1.23, "RPBE": 2.26}, "clean": {"rev-vdW-DF2": 0.02, "r²SCAN+rVV10": 0.07, "optB88-vdW": 0.05, "RPBE": 0.13}}, "top_above_the_free_molecule_eV": {"covered": {"r²SCAN+rVV10": 0.89, "optB88-vdW": 0.64, "RPBE": 2.63, "signs": "agree"}, "clean": {"rev-vdW-DF2": -0.63, "r²SCAN+rVV10": -0.64, "optB88-vdW": -0.69, "RPBE": 1.06}}, "rise_of_the_top_from_the_clean_face_eV": {"r²SCAN+rVV10": 1.53, "optB88-vdW": 1.33, "RPBE": 1.57, "signs": "agree"}, "rates": {"about": "By transition-state theory, at kT/h over the highest in free energy of the top and the two sides, with no tunnelling, diffusion or count of equivalent paths. Where two fragments meet, a constant is per site, and is to be multiplied by both coverages. The adsorbate's atoms vibrate harmonically on a rigid slab, with imaginary modes and those under 50 cm⁻¹ raised to that, which understates the entropy of what is loosely bound. They leave out the layer's own vibrations and the entropy of its arrangements. The products apart have no energy here, so no rise to them is counted.", "°C": [200, 300, 400], "forward": {"rev-vdW-DF2_zero_point_change_to_the_top_eV": -0.02, "rev-vdW-DF2_prefactor_over_the_top_at_300_°C_per_s": "8.8e+11", "log10_rate_constant_per_s": {"rev-vdW-DF2": [-1.0, 1.2, 2.9], "r²SCAN+rVV10": [-2.3, 0.2, 2.0], "optB88-vdW": [-1.0, 1.3, 2.9], "RPBE": [-11.9, -7.7, -4.8], "range": [10.9, 9.0, 7.7], "range_without_RPBE": [1.3, 1.1, 0.9]}}, "from_the_gas": {"about": "Of an ideal gas that is trapped at every collision, and then either leaves or takes this step, on 15 sites a nm². It assumes a free way to where the path begins, which may be a ready hole in the layer, so the real chance may be orders of magnitude lower.", "collisions_per_site_and_s_at_10_Pa": [4900.0, 4500.0, 4100.0], "log10_chance_per_collision_if_the_way_in_is_free": {"rev-vdW-DF2": [-14.5, -12.8, -11.5], "r²SCAN+rVV10": [-15.1, -13.2, -11.9], "optB88-vdW": [-12.5, -11.1, -10.1], "RPBE": [-33.6, -28.5, -24.9], "range": [21.1, 17.4, 14.8], "range_without_RPBE": [2.6, 2.1, 1.8]}}}, "in_rev-vdW-DF2": {"apart": {"Si2Cl6*": "it lies clear of the slab"}, "along_the_path": {"before": {"eV_against_the_top_on_the_structures_mesh": -0.79, "parting_Si2–Cl4_Å": 2.1, "bonded": "Cl to 1 Mo"}, "top": {"eV_against_the_top_on_the_structures_mesh": 0.0, "parting_Si2–Cl4_Å": 2.32, "bonded": "Cl to 1 Mo"}, "after": {"eV_against_the_top_on_the_structures_mesh": -0.53, "parting_Si2–Cl4_Å": 2.42, "bonded": "Si to 1 Si; Cl to 1 Mo (×2)"}}, "at_the_top": {"bonds_to_the_slab_Å": {"Cl4–Mo(s)": [2.46]}, "own_bonds_Å": {"Cl1–Si2": 2.07, "Si2–Cl3": 2.09, "Si2–Cl4": 2.32, "Si2–Si5": 2.38, "Si5–Cl6": 2.05, "Si5–Cl7": 2.05, "Si5–Cl8": 2.05}, "bader_charge_e": -0.29, "bader_charges_e": {"Cl1": -0.71, "Si2": 1.76, "Cl3": -0.7, "Cl4": -0.61, "Si5": 2.12, "Cl6": -0.71, "Cl7": -0.72, "Cl8": -0.72}, "work_function_eV": {"the_layer_alone": 5.07, "with_it": 5.5}, "wavenumbers_cm-1": "96i 16 28 29 48 69 70 84 96 122 127 133 168 172 187 192 236 253 340 450 508 543 559 566", "to_the_nearest_spectators_Å": ["Cl1–Br(l) 3.39", "Cl3–Br(l) 3.39", "Cl4–Br(l) 3.42"], "structure_Å": "Cl1 0.00 0.00 3.60; Si2 -1.54 -1.30 3.11; Cl3 -3.30 -0.18 3.19; Cl4 -0.18 -2.76 1.92; Si5 -1.79 -2.61 5.07; Cl6 -1.59 -1.32 6.66; Cl7 -3.64 -3.49 5.23; Cl8 -0.34 -4.06 5.21; Mo(s) -0.44 -2.83 -0.52; Br(l) -0.89 2.79 1.89; Br(l) -5.77 1.99 2.36; Br(l) -3.25 -4.26 1.85"}}, "notes": ["Si2Cl6* is bound differently on the clean face (Cl to 1 Mo (×3)), so the two faces' values are of unlike states.", "On the clean face, the reactants are still whole on both sides of the saddle, so it only changes how they're bound.", "In RPBE the reactant lies above the free molecule at this structure, so barriers and rates from that state mean little there."], "run_times": ["a search for a fragment's layers with the learned potential PET-MAD (92 atoms): 2,892 s on 16 vCPUs (AMD EPYC).", "anneals by molecular dynamics, and relaxations with a learned potential, and not DFT (80 atoms): 77 s on one shared H100.", "relaxations with a learned potential, and not DFT (80 atoms): 1 s on one shared H100.", "rev-vdW-DF2 relaxation of a slab in our DFT code, 4 runs (80 atoms): 72 to 88 s each on 16 vCPUs (AMD EPYC).", "rev-vdW-DF2 single point on a slab in our DFT code, with a search for lower electronic states, 4 runs (80 to 88 atoms): 42 to 423 s each on 16 vCPUs (AMD EPYC, Intel Xeon).", "a search for a fragment's poses with the learned potential PET-MAD (80 atoms): 651 s on 16 vCPUs (AMD EPYC).", "a search for a step's saddles with the learned potential PET-MAD, 3 runs (80 to 88 atoms): 969 to 6,555 s each on 16 vCPUs (AMD EPYC, Intel Xeon).", "a search for a fragment's poses among spectators with the learned potential PET-MAD (88 atoms): 297 s on 16 vCPUs (AMD EPYC).", "rev-vdW-DF2 search for a saddle and its ends in our DFT code, with the learned potential PET-MAD choosing the steps, 2 runs (88 atoms): 418 to 1,518 s each on 16 vCPUs (AMD EPYC).", "r²SCAN+rVV10 single point on a slab in our DFT code, with a search for lower electronic states, 2 runs (80 to 88 atoms): 142 to 241 s each on 16 vCPUs (AMD EPYC).", "optB88-vdW single point on a slab in our DFT code, with a search for lower electronic states, 2 runs (80 to 88 atoms): 44 to 72 s each on 16 vCPUs (AMD EPYC, Intel Xeon).", "RPBE single point on a slab in our DFT code, with a search for lower electronic states, 2 runs (80 to 88 atoms): 44 to 124 s each on 16 vCPUs (AMD EPYC, Intel Xeon).", "rev-vdW-DF2 force constants of an adsorbate by finite differences in our DFT code, 2 runs (88 atoms): 416 to 1,382 s each on 16 vCPUs (AMD EPYC, Intel Xeon)."]}